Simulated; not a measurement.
{"material": "Y₃Si₅ on BAs(001)", "family": "semiconductors under one contact", "design": {"semiconductor": "BAs", "face": "(001)", "contact": "Y3Si5"}, "name": "Y₃Si₅ on BAs(001)", "semiconductor": "BAs", "semiconductor_face": "(001)", "contact": "Y3Si5", "contact_structure": "AlB₂ type with ordered vacancies", "contact_space_group": "P-62m", "spin": "none, so any magnetic order is left out", "terminating_element": null, "segregated_element": null, "method": "Periodic cells of alternating semiconductor and contact, each with two interfaces and its own orientation of the contact, which takes the strain. The learned potential PET-MAD chose each cell's endings and arrangement. Our DFT code then relaxed all but the semiconductor's middle in r²SCAN (PAW, 480 eV). A barrier joins r²SCAN's Fermi level to the bulk's HSE06 band edges through the electrostatic potential in that middle, with spin–orbit coupling in the valence edge. It and the interface energy are means of the cell's two interfaces. The interface energy is against the bulk semiconductor and the strained contact, whose strain energy is the learned potential's, at the chemical potentials given, which are in the middle of any range that is left free, and against the pure element for any added atoms. That with no reservoir has each cell at the potentials that favour it least, of those that the two crystals allow. A relaxation has settled once its forces are under 0.12 eV/Å and the next step promises under 0.03 eV, or once they are under 0.35 eV/Å and two steps have gained under 0.03 eV.", "check_against_measurements": {"summary": "The calculated electron barriers were compared with 84 published values, for cleanly laid metals and a few silicides on 16 semiconductors, and their difference between two semiconductors under one contact was 0.42 eV off (root mean square), or 0.38 eV without two partly finished cases. Diamond, SiC, GaN and ZnO were then set aside, as their barriers had been 0.6 to 1.2 eV off in separate checks of changing the contact, and on the other eleven it was 0.30 eV off, against 0.58 eV for predicting none, with barriers that were 0.16 eV too low on average, and nearly 0.4 eV on ZnS, ZnTe and CdTe. The difference between two contacts on one III–V crystal was worse than predicting none, and so was that between two nitrides or other such compounds on Si or Ge. On Ge, counting a later comparison, six of the seven contacts that were calculated under 0.35 eV measure 0.49 to 0.60. The ordered alloys, InAs, GaSb, AlSb, AlP, BP, BAs, BeTe, CdSe, the polar faces of CdS, compound contacts on any of these but Si and Ge, hole barriers, interface energies and the effect of changing the face are unchecked.", "properties": {"electron barrier": {"bar": "missed, with an error in a change of 0.42 eV, against a bar of 0.40 and 1.50 for predicting no change, once two partly finished cases are counted", "least_change_taken_as_resolved": "0.45 eV"}}, "failed": {"a barrier's change between two contacts on one III–V crystal": "an error in a change of 0.22 eV, against a bar of 0.40 and 0.17 for predicting no change", "a barrier's change between two nitrides or other such compounds on Si or Ge": "an error in a change of 0.36 eV, against a bar of 0.40 and 0.26 for predicting no change"}}, "notes": ["arsenic's chemical potential is against its layers as r²SCAN relaxed them, which lie much further apart than in grey arsenic", "every interface is clean and at 0 K; the search lets the outer 3 to 4 Å of each crystal mix, which for a reactive metal can take up most or all of the contact, as that may be only 11 Å thick", "the search is short and can miss the lowest arrangement, and the barriers have no image lowering or band bending", "the k-mesh is shifted to leave out the zone's centre, so states at a band's very edge aren't sampled; a negative barrier means that the Fermi level lies in the band, and its size is rough", "VASP supplied the band edges' small steps from the k-mesh to the true extrema, and the spin–orbit shift"], "caution": "Some of these results are doubtful; see the notes after them.", "electron_barrier_eV": 1.3, "hole_barrier_eV": 0.46, "hse06_band_gap_eV": 1.76, "interface_energy_J_per_m2": 0.14, "interface_energy_with_no_reservoir_J_per_m2": 0.81, "values_are": "means over the cells", "cells_without_a_result": 0, "barrier_standard_error_eV": 0.08, "barrier_standard_error_is": "from the 0.14 eV by which such a contact's cells usually scatter", "chemical_potentials_against_the_elements_eV": {"B": -0.1, "As": -0.1, "Y": -0.96, "Si": -0.58}, "cells": [{"contact_face": "(10-11)", "contact_strains_percent": [1.9, -4.7], "area_angstrom2": 45.8, "formula": "As42B36Si19Y14", "electron_barrier_eV": 1.45, "hole_barrier_eV": 0.31, "interface_energy_J_per_m2": 0.17, "rough_electron_barriers_at_the_semiconductors_upper_and_lower_faces_from_the_field_in_its_middle_eV": [1.37, 1.53], "k_mesh": [4, 4, 1], "largest_force_eV_per_angstrom": 0.128, "relaxation_settled": true, "thickest_mixed_layer_angstrom": 0.8, "contact_atoms": 33, "contact_atoms_over_3.6_angstrom_from_the_semiconductors": 23, "structure_from_the_learned_potential": {"lattice_angstrom": [[-6.769, 0.0, 0.0], [-3.384, -6.769, 0.0], [1.701, 0.947, 39.711]], "species": ["Si", "Si", "Y", "Si", "Si", "Y", "Y", "As", "As", "As", "As", "As", "B", "B", "B", "B", "As", "As", "As", "As", "B", "B", "B", "B", "As", "As", "As", "As", "B", "B", "B", "B", "As", "As", "As", "As", "B", "B", "B", "B", "As", "As", "As", "As", "B", "B", "B", "B", "As", "As", "As", "As", "B", "B", "B", "B", "As", "As", "As", "As", "B", "B", "B", "B", "As", "As", "As", "As", "B", "B", "B", "B", "As", "As", "As", "As", "B", "B", "B", "B", "As", "As", "As", "As", "Y", "As", "Y", "Si", "Si", "Y", "Si", "Si", "Y", "Si", "Y", "Si", "Si", "Y", "Si", "Si", "Y", "Si", "Y", "Si", "Si", "Y", "Si", "Si", "Y", "Si", "Y"], "cartesian_positions_angstrom": [[-9.025, -5.987, -16.085], [-4.716, -5.672, -15.871], [-7.11, -1.549, -15.438], [-8.158, -4.132, -14.842], [-5.771, -3.966, -14.667], [-6.948, -6.663, -14.067], [-3.533, -4.988, -13.094], [-1.684, -1.75, -12.918], [-5.068, -0.417, -11.436], [-5.057, -3.035, -11.382], [-5.115, -6.618, -11.357], [-8.468, -3.594, -11.333], [-6.759, -0.034, -10.201], [-6.749, -3.36, -10.188], [-3.414, -0.033, -10.171], [-3.387, -3.323, -10.134], [-6.771, -5.077, -9.007], [-3.375, -5.077, -9.004], [-6.801, -1.697, -8.953], [-3.353, -1.675, -8.92], [-5.074, -5.094, -7.799], [-8.46, -5.067, -7.791], [-5.082, -1.685, -7.782], [-1.686, -1.683, -7.734], [-5.077, -3.39, -6.595], [-8.462, -6.76, -6.584], [-8.459, -3.388, -6.574], [-5.072, -6.759, -6.568], [-6.765, 0.008, -5.379], [-3.386, 0.005, -5.383], [-6.765, -3.39, -5.385], [-3.387, -3.387, -5.387], [-3.384, -5.073, -4.185], [-6.769, -5.076, -4.186], [-6.766, -1.692, -4.19], [-3.386, -1.691, -4.19], [-5.077, -1.692, -2.992], [-1.692, -1.692, -2.992], [-5.077, -5.077, -2.992], [-8.461, -5.077, -2.992], [-5.077, 0.0, -1.795], [-1.692, 0.0, -1.795], [-5.077, -3.384, -1.795], [-8.461, -3.384, -1.795], [-3.384, -3.384, -0.598], [-6.769, -3.384, -0.598], [-6.769, 0.0, -0.598], [-3.384, 0.0, -0.598], [-3.384, -1.692, 0.598], [-6.769, -1.692, 0.598], [-3.384, -5.077, 0.598], [-6.769, -5.077, 0.598], [-8.461, -5.077, 1.795], [-5.077, -5.077, 1.795], [-5.077, -1.692, 1.795], [-1.692, -1.692, 1.795], [-8.461, -3.384, 2.992], [-5.077, -3.384, 2.992], [-5.077, 0.0, 2.992], [-1.692, 0.0, 2.992], [-3.384, 0.001, 4.184], [-6.771, 0.001, 4.185], [-3.388, -3.387, 4.19], [-6.767, -3.388, 4.191], [-6.774, -5.083, 5.392], [-3.382, -5.083, 5.392], [-3.383, -1.687, 5.379], [-6.77, -1.688, 5.381], [-5.075, -1.65, 6.568], [-1.694, -1.719, 6.573], [-5.079, -5.097, 6.582], [-8.463, -5.078, 6.604], [-5.072, -3.35, 7.697], [-1.698, -0.056, 7.77], [-8.463, -3.398, 7.807], [-8.468, -6.737, 7.839], [-6.712, -3.351, 8.936], [-3.439, -3.377, 8.96], [-3.352, -0.02, 9.02], [-0.049, -0.024, 9.024], [-6.389, -5.045, 10.106], [-3.765, -5.078, 10.159], [-3.527, -1.727, 10.244], [-6.668, -1.714, 10.253], [-8.515, -3.571, 11.756], [-7.645, -6.136, 12.716], [-5.144, -1.95, 12.834], [-4.026, -4.75, 13.427], [-6.36, -4.451, 13.654], [-2.024, -0.366, 14.246], [-2.981, -3.031, 14.63], [-7.284, -2.676, 14.92], [-8.646, -5.601, 15.397], [-4.485, -1.576, 15.849], [-5.242, -4.252, 16.424], [-0.62, -0.323, 16.826], [-3.048, -0.063, 17.013], [-2.031, -2.712, 17.559], [-3.03, -5.365, 18.14], [-7.373, -5.099, 18.358], [-5.243, -1.176, 18.751], [-4.505, -3.893, 19.279], [-5.243, -6.604, 19.796], [-7.375, -2.68, 20.196], [-3.028, -2.41, 20.4], [-8.798, -5.063, 20.979], [-6.433, -0.927, 21.514], [-3.988, -0.681, 21.717], [-5.245, -3.523, 22.129], [-4.533, -6.238, 22.76], [-1.864, -2.192, 23.131]]}, "structure_relaxed_in_r2scan": {"lattice_angstrom": [[-6.769, 0.0, 0.0], [-3.384, -6.769, 0.0], [1.709, 1.14, 39.882]], "species": ["Si", "Si", "Y", "Si", "Si", "Y", "Y", "As", "As", "As", "As", "As", "B", "B", "B", "B", "As", "As", "As", "As", "B", "B", "B", "B", "As", "As", "As", "As", "B", "B", "B", "B", "As", "As", "As", "As", "B", "B", "B", "B", "As", "As", "As", "As", "B", "B", "B", "B", "As", "As", "As", "As", "B", "B", "B", "B", "As", "As", "As", "As", "B", "B", "B", "B", "As", "As", "As", "As", "B", "B", "B", "B", "As", "As", "As", "As", "B", "B", "B", "B", "As", "As", "As", "As", "Y", "As", "Y", "Si", "Si", "Y", "Si", "Si", "Y", "Si", "Y", "Si", "Si", "Y", "Si", "Si", "Y", "Si", "Y", "Si", "Si", "Y", "Si", "Si", "Y", "Si", "Y"], "cartesian_positions_angstrom": [[-9.109, -6.05, -16.123], [-4.773, -5.809, -15.969], [-7.177, -1.657, -15.502], [-8.177, -4.25, -14.881], [-5.818, -4.118, -14.788], [-7.03, -6.811, -14.194], [-3.571, -5.068, -13.194], [-1.663, -1.706, -12.906], [-5.066, -0.406, -11.441], [-5.052, -3.059, -11.402], [-5.1, -6.613, -11.345], [-8.496, -3.578, -11.371], [-6.749, -0.033, -10.2], [-6.758, -3.362, -10.217], [-3.415, -0.033, -10.182], [-3.39, -3.317, -10.149], [-6.774, -5.072, -9.018], [-3.372, -5.07, -9.005], [-6.8, -1.701, -8.969], [-3.358, -1.676, -8.929], [-5.075, -5.087, -7.806], [-8.458, -5.061, -7.794], [-5.083, -1.686, -7.783], [-1.686, -1.68, -7.74], [-5.077, -3.387, -6.598], [-8.464, -6.759, -6.591], [-8.457, -3.385, -6.576], [-5.073, -6.755, -6.574], [-6.765, 0.012, -5.382], [-3.387, 0.007, -5.387], [-6.764, -3.388, -5.386], [-3.387, -3.386, -5.388], [-3.384, -5.073, -4.186], [-6.769, -5.075, -4.187], [-6.767, -1.689, -4.193], [-3.386, -1.69, -4.194], [-5.077, -1.692, -2.992], [-1.692, -1.692, -2.992], [-5.077, -5.077, -2.992], [-8.461, -5.077, -2.992], [-5.077, 0.0, -1.795], [-1.692, 0.0, -1.795], [-5.077, -3.384, -1.795], [-8.461, -3.384, -1.795], [-3.384, -3.384, -0.598], [-6.769, -3.384, -0.598], [-6.769, 0.0, -0.598], [-3.384, 0.0, -0.598], [-3.384, -1.692, 0.598], [-6.769, -1.692, 0.598], [-3.384, -5.077, 0.598], [-6.769, -5.077, 0.598], [-8.461, -5.077, 1.795], [-5.077, -5.077, 1.795], [-5.077, -1.692, 1.795], [-1.692, -1.692, 1.795], [-8.461, -3.384, 2.992], [-5.077, -3.384, 2.992], [-5.077, 0.0, 2.992], [-1.692, 0.0, 2.992], [-3.383, -0.0, 4.182], [-6.769, -0.001, 4.184], [-3.388, -3.388, 4.191], [-6.764, -3.387, 4.191], [-6.77, -5.087, 5.386], [-3.38, -5.087, 5.387], [-3.377, -1.688, 5.376], [-6.767, -1.689, 5.38], [-5.067, -1.654, 6.56], [-1.689, -1.72, 6.58], [-5.076, -5.112, 6.576], [-8.458, -5.069, 6.595], [-5.07, -3.369, 7.672], [-1.688, -0.07, 7.792], [-8.457, -3.391, 7.816], [-8.452, -6.732, 7.812], [-6.678, -3.381, 8.94], [-3.466, -3.395, 8.951], [-3.366, -0.003, 9.034], [-0.004, -0.015, 9.02], [-6.385, -5.039, 10.152], [-3.727, -5.074, 10.162], [-3.655, -1.744, 10.222], [-6.5, -1.729, 10.218], [-8.602, -3.606, 11.989], [-7.624, -6.176, 12.78], [-5.188, -1.969, 13.008], [-4.074, -4.724, 13.596], [-6.39, -4.478, 13.709], [-2.058, -0.358, 14.403], [-3.042, -2.993, 14.762], [-7.408, -2.768, 14.929], [-8.638, -5.548, 15.524], [-4.506, -1.519, 15.987], [-5.241, -4.217, 16.493], [-0.635, -0.276, 16.944], [-3.071, -0.02, 17.122], [-2.083, -2.662, 17.658], [-3.05, -5.323, 18.242], [-7.413, -5.057, 18.438], [-5.268, -1.13, 18.862], [-4.52, -3.861, 19.373], [-5.264, -6.576, 19.896], [-7.426, -2.62, 20.286], [-3.061, -2.368, 20.49], [-8.84, -5.033, 21.07], [-6.474, -0.901, 21.626], [-4.04, -0.662, 21.785], [-5.255, -3.477, 22.221], [-4.579, -6.194, 22.835], [-1.877, -2.16, 23.188]]}}, {"contact_face": "(11-21)", "contact_strains_percent": [0.5, -6.9], "area_angstrom2": 57.3, "formula": "As50B45Si20Y17", "electron_barrier_eV": 1.21, "hole_barrier_eV": 0.56, "interface_energy_J_per_m2": 0.1, "rough_electron_barriers_at_the_semiconductors_upper_and_lower_faces_from_the_field_in_its_middle_eV": [1.26, 1.15], "k_mesh": [4, 4, 1], "largest_force_eV_per_angstrom": 0.204, "relaxation_settled": true, "thickest_mixed_layer_angstrom": 0.0, "contact_atoms": 37, "contact_atoms_over_3.6_angstrom_from_the_semiconductors": 27, "structure_from_the_learned_potential": {"lattice_angstrom": [[3.384, 6.769, 0.0], [-6.769, 3.384, 0.0], [-0.668, -0.553, 37.017]], "species": ["Si", "Si", "Y", "Y", "Y", "Si", "Si", "Si", "Si", "Y", "Y", "Y", "Y", "As", "As", "As", "As", "As", "B", "B", "B", "B", "B", "As", "As", "As", "As", "As", "B", "B", "B", "B", "B", "As", "As", "As", "As", "As", "B", "B", "B", "B", "B", "As", "As", "As", "As", "As", "B", "B", "B", "B", "B", "As", "As", "As", "As", "As", "B", "B", "B", "B", "B", "As", "As", "As", "As", "As", "B", "B", "B", "B", "B", "As", "As", "As", "As", "As", "B", "B", "B", "B", "B", "As", "As", "As", "As", "As", "B", "B", "B", "B", "B", "As", "As", "As", "As", "As", "B", "B", "B", "B", "B", "As", "As", "As", "As", "As", "Y", "Y", "Y", "Y", "Si", "Si", "Si", "Si", "Si", "Y", "Y", "Y", "Si", "Si", "Si", "Si", "Si", "Si", "Y", "Y", "Y", "Si", "Si", "Si"], "cartesian_positions_angstrom": [[-2.083, 4.069, -14.176], [-5.425, 3.004, -14.182], [-3.017, 6.916, -14.039], [0.341, 7.993, -13.93], [0.291, 2.347, -13.902], [2.597, 6.228, -13.142], [-0.183, 5.159, -13.088], [-4.051, 4.463, -12.892], [-1.336, 6.688, -11.76], [-1.957, 9.366, -11.167], [-1.719, 3.876, -11.049], [-4.681, 6.548, -10.847], [1.344, 6.925, -10.554], [0.056, 1.664, -9.173], [0.024, 5.112, -8.982], [-3.447, 8.25, -8.977], [-3.396, 2.111, -8.953], [-3.367, 4.885, -8.887], [-1.646, 1.739, -7.835], [-1.731, 8.505, -7.794], [-5.11, 5.059, -7.772], [-1.651, 5.053, -7.75], [1.674, 5.047, -7.748], [1.692, 6.786, -6.611], [-1.67, 6.785, -6.608], [-1.639, 3.383, -6.55], [1.688, 3.366, -6.56], [-5.136, 3.384, -6.553], [0.009, 6.781, -5.401], [-3.387, 3.377, -5.404], [-3.372, 6.769, -5.401], [-6.8, 3.398, -5.369], [0.019, 3.374, -5.351], [-3.385, 1.694, -4.193], [-3.377, 5.076, -4.2], [-3.391, 8.46, -4.192], [-0.003, 1.691, -4.168], [0.006, 5.085, -4.19], [1.692, 5.077, -2.992], [-1.692, 1.692, -2.992], [-1.692, 5.077, -2.992], [-1.692, 8.461, -2.992], [-5.077, 5.077, -2.992], [1.692, 6.769, -1.795], [-1.692, 3.384, -1.795], [-1.692, 6.769, -1.795], [-5.077, 3.384, -1.795], [1.692, 3.384, -1.795], [-3.384, 6.769, -0.598], [-6.769, 3.384, -0.598], [0.0, 3.384, -0.598], [0.0, 6.769, -0.598], [-3.384, 3.384, -0.598], [-3.384, 8.461, 0.598], [0.0, 1.692, 0.598], [0.0, 5.077, 0.598], [-3.384, 1.692, 0.598], [-3.384, 5.077, 0.598], [-1.692, 5.077, 1.795], [-1.692, 8.461, 1.795], [-5.077, 5.077, 1.795], [1.692, 5.077, 1.795], [-1.692, 1.692, 1.795], [-1.692, 6.769, 2.992], [-5.077, 3.384, 2.992], [-5.077, 6.769, 2.992], [1.692, 6.769, 2.992], [-1.692, 3.384, 2.992], [-0.001, 3.381, 4.188], [-0.0, 6.767, 4.187], [-3.386, 3.383, 4.188], [-3.386, 6.77, 4.186], [-3.384, 10.152, 4.187], [0.0, 5.074, 5.381], [-3.384, 1.69, 5.386], [-3.389, 5.079, 5.38], [-3.38, 8.462, 5.385], [-0.004, 1.687, 5.385], [-1.697, 5.076, 6.57], [1.695, 5.08, 6.575], [-5.082, 5.073, 6.577], [-1.688, 8.452, 6.587], [-1.696, 1.688, 6.586], [-5.072, 6.775, 7.763], [-1.696, 3.394, 7.766], [-5.074, 3.38, 7.776], [-1.688, 6.752, 7.785], [1.678, 6.762, 7.789], [0.004, 3.424, 8.942], [-3.383, 6.736, 8.966], [3.378, 6.768, 8.966], [-3.381, 3.371, 8.973], [-0.012, 6.752, 9.018], [-0.007, 1.751, 10.083], [-3.385, 8.426, 10.139], [-0.02, 8.463, 10.187], [-3.378, 5.041, 10.175], [0.007, 5.058, 10.241], [-1.669, 1.736, 11.29], [-5.116, 5.095, 11.294], [-1.734, 8.462, 11.388], [1.756, 5.023, 11.424], [-1.699, 5.049, 11.467], [2.021, 6.858, 12.471], [-5.456, 3.474, 12.5], [-4.892, 6.634, 12.609], [-1.839, 3.283, 12.679], [-1.733, 6.799, 12.65], [0.328, 5.134, 13.968], [-4.051, 2.185, 14.552], [-0.284, 1.144, 14.984], [-3.271, 5.874, 15.022], [-1.476, 3.693, 15.599], [2.84, 5.132, 15.574], [-0.114, 6.954, 16.386], [-4.783, 4.009, 16.854], [-1.288, 5.241, 17.476], [0.999, 3.574, 17.539], [-2.388, 8.107, 17.941], [-2.38, 2.46, 17.961], [-3.433, 5.331, 18.264], [0.121, 0.881, 18.289], [1.864, 6.284, 17.437], [-0.297, 7.482, 19.771], [-4.25, 6.623, 20.104], [0.008, 2.395, 20.167], [-4.689, 3.744, 20.544], [-1.449, 4.962, 20.491], [2.134, 6.157, 20.493], [-2.263, 2.154, 20.955], [-2.299, 7.791, 20.936], [0.74, 4.366, 22.218]]}, "structure_relaxed_in_r2scan": {"lattice_angstrom": [[3.384, 6.769, 0.0], [-6.769, 3.384, 0.0], [-0.623, -0.463, 37.043]], "species": ["Si", "Si", "Y", "Y", "Y", "Si", "Si", "Si", "Si", "Y", "Y", "Y", "Y", "As", "As", "As", "As", "As", "B", "B", "B", "B", "B", "As", "As", "As", "As", "As", "B", "B", "B", "B", "B", "As", "As", "As", "As", "As", "B", "B", "B", "B", "B", "As", "As", "As", "As", "As", "B", "B", "B", "B", "B", "As", "As", "As", "As", "As", "B", "B", "B", "B", "B", "As", "As", "As", "As", "As", "B", "B", "B", "B", "B", "As", "As", "As", "As", "As", "B", "B", "B", "B", "B", "As", "As", "As", "As", "As", "B", "B", "B", "B", "B", "As", "As", "As", "As", "As", "B", "B", "B", "B", "B", "As", "As", "As", "As", "As", "Y", "Y", "Y", "Y", "Si", "Si", "Si", "Si", "Si", "Y", "Y", "Y", "Si", "Si", "Si", "Si", "Si", "Si", "Y", "Y", "Y", "Si", "Si", "Si"], "cartesian_positions_angstrom": [[-2.231, 4.002, -14.184], [-5.428, 2.989, -14.175], [-3.025, 6.843, -14.013], [0.313, 7.926, -14.03], [0.23, 2.322, -13.926], [2.587, 6.158, -13.16], [-0.342, 5.112, -13.208], [-4.15, 4.51, -12.792], [-1.281, 6.67, -11.765], [-1.974, 9.298, -11.207], [-1.806, 3.905, -11.071], [-4.766, 6.575, -10.792], [1.366, 6.964, -10.579], [0.039, 1.668, -9.163], [0.045, 5.139, -8.994], [-3.444, 8.297, -8.96], [-3.4, 2.023, -8.946], [-3.37, 4.942, -8.891], [-1.652, 1.72, -7.832], [-1.725, 8.501, -7.793], [-5.102, 5.074, -7.789], [-1.647, 5.07, -7.776], [1.682, 5.056, -7.743], [1.698, 6.784, -6.589], [-1.67, 6.786, -6.602], [-1.639, 3.392, -6.572], [1.689, 3.37, -6.56], [-5.127, 3.392, -6.564], [0.009, 6.782, -5.391], [-3.381, 3.383, -5.409], [-3.373, 6.766, -5.395], [-6.788, 3.399, -5.362], [0.016, 3.378, -5.354], [-3.385, 1.697, -4.192], [-3.375, 5.075, -4.197], [-3.388, 8.459, -4.188], [-0.002, 1.694, -4.167], [0.005, 5.085, -4.186], [1.692, 5.077, -2.992], [-1.692, 1.692, -2.992], [-1.692, 5.077, -2.992], [-1.692, 8.461, -2.992], [-5.077, 5.077, -2.992], [1.692, 6.769, -1.795], [-1.692, 3.384, -1.795], [-1.692, 6.769, -1.795], [-5.077, 3.384, -1.795], [1.692, 3.384, -1.795], [-3.384, 6.769, -0.598], [-6.769, 3.384, -0.598], [0.0, 3.384, -0.598], [0.0, 6.769, -0.598], [-3.384, 3.384, -0.598], [-3.384, 8.461, 0.598], [0.0, 1.692, 0.598], [0.0, 5.077, 0.598], [-3.384, 1.692, 0.598], [-3.384, 5.077, 0.598], [-1.692, 5.077, 1.795], [-1.692, 8.461, 1.795], [-5.077, 5.077, 1.795], [1.692, 5.077, 1.795], [-1.692, 1.692, 1.795], [-1.692, 6.769, 2.992], [-5.077, 3.384, 2.992], [-5.077, 6.769, 2.992], [1.692, 6.769, 2.992], [-1.692, 3.384, 2.992], [-0.001, 3.381, 4.186], [0.0, 6.767, 4.186], [-3.385, 3.382, 4.186], [-3.386, 6.769, 4.185], [-3.383, 10.152, 4.185], [-0.001, 5.073, 5.379], [-3.384, 1.688, 5.383], [-3.389, 5.076, 5.377], [-3.383, 8.461, 5.382], [-0.004, 1.686, 5.382], [-1.699, 5.074, 6.566], [1.693, 5.077, 6.573], [-5.081, 5.071, 6.574], [-1.69, 8.451, 6.581], [-1.695, 1.686, 6.582], [-5.072, 6.769, 7.759], [-1.698, 3.39, 7.76], [-5.077, 3.376, 7.771], [-1.693, 6.752, 7.778], [1.68, 6.759, 7.784], [0.003, 3.415, 8.93], [-3.385, 6.738, 8.967], [3.38, 6.759, 8.963], [-3.382, 3.373, 8.966], [-0.016, 6.755, 9.0], [-0.011, 1.738, 10.08], [-3.385, 8.422, 10.157], [-0.022, 8.464, 10.176], [-3.379, 5.043, 10.181], [0.003, 5.056, 10.215], [-1.67, 1.732, 11.283], [-5.12, 5.088, 11.292], [-1.73, 8.46, 11.404], [1.736, 5.03, 11.417], [-1.692, 5.045, 11.453], [1.977, 6.858, 12.465], [-5.457, 3.474, 12.5], [-4.942, 6.634, 12.606], [-1.831, 3.291, 12.653], [-1.648, 6.789, 12.645], [0.338, 5.138, 14.0], [-3.97, 2.234, 14.526], [-0.294, 1.115, 14.997], [-3.277, 5.904, 14.956], [-1.465, 3.712, 15.623], [2.823, 5.112, 15.617], [-0.113, 7.012, 16.36], [-4.756, 4.033, 16.822], [-1.23, 5.261, 17.479], [1.032, 3.519, 17.589], [-2.37, 8.101, 17.968], [-2.352, 2.458, 18.005], [-3.392, 5.32, 18.273], [0.132, 0.87, 18.265], [1.827, 6.282, 17.445], [-0.317, 7.568, 19.849], [-4.238, 6.637, 20.116], [-0.01, 2.395, 20.15], [-4.681, 3.728, 20.493], [-1.461, 4.996, 20.542], [2.134, 6.199, 20.516], [-2.222, 2.188, 20.962], [-2.344, 7.802, 20.957], [0.771, 4.385, 22.232]]}}, {"contact_face": "(11-21)", "contact_strains_percent": [0.5, -6.9], "area_angstrom2": 57.3, "formula": "As51B45Si24Y19", "electron_barrier_eV": 1.25, "hole_barrier_eV": 0.51, "interface_energy_J_per_m2": 0.16, "rough_electron_barriers_at_the_semiconductors_upper_and_lower_faces_from_the_field_in_its_middle_eV": [1.13, 1.38], "k_mesh": [4, 4, 1], "largest_force_eV_per_angstrom": 0.116, "relaxation_settled": true, "thickest_mixed_layer_angstrom": 0.8, "contact_atoms": 43, "contact_atoms_over_3.6_angstrom_from_the_semiconductors": 30, "structure_from_the_learned_potential": {"lattice_angstrom": [[3.384, 6.769, 0.0], [-6.769, 3.384, 0.0], [-0.578, -0.533, 39.537]], "species": ["Si", "Si", "Y", "Y", "Y", "Si", "Si", "Si", "As", "Y", "Y", "Y", "Si", "As", "As", "As", "As", "As", "B", "B", "B", "B", "B", "As", "As", "As", "As", "As", "B", "B", "B", "B", "B", "As", "As", "As", "As", "As", "B", "B", "B", "B", "B", "As", "As", "As", "As", "As", "B", "B", "B", "B", "B", "As", "As", "As", "As", "As", "B", "B", "B", "B", "B", "As", "As", "As", "As", "As", "B", "B", "B", "B", "B", "As", "As", "As", "As", "As", "B", "B", "B", "B", "B", "As", "As", "As", "As", "As", "B", "B", "B", "B", "B", "As", "As", "As", "As", "As", "B", "B", "B", "B", "B", "As", "As", "As", "As", "As", "Y", "Y", "Y", "Y", "Si", "Si", "Si", "Si", "Si", "Y", "Y", "Y", "Si", "Si", "Si", "Si", "Si", "Y", "Y", "Y", "Si", "Si", "Si", "Si", "Si", "Y", "Y", "Y", "Si", "Si", "Si"], "cartesian_positions_angstrom": [[-0.367, 1.627, -16.665], [-2.965, 9.199, -16.646], [0.952, 6.269, -16.601], [-3.441, 2.89, -16.41], [-4.572, 6.467, -16.384], [-1.758, 7.242, -16.097], [-0.656, 3.892, -15.92], [-5.134, 4.324, -14.522], [-0.235, 7.519, -14.305], [-2.074, 5.286, -13.773], [-0.982, 1.791, -13.787], [-2.898, 8.631, -13.678], [-4.839, 6.422, -13.509], [-1.697, 3.402, -11.505], [1.756, 6.49, -11.41], [-5.081, 2.948, -11.344], [-1.742, 7.02, -11.309], [1.711, 3.828, -11.277], [-3.354, 3.332, -10.251], [-0.063, 3.45, -10.23], [0.018, 6.771, -10.201], [-3.37, 10.068, -10.136], [-3.382, 6.845, -10.091], [0.026, 1.7, -9.044], [-3.418, 5.058, -9.034], [-3.322, 1.689, -8.981], [-0.041, 5.096, -8.964], [-3.389, 8.471, -8.847], [-5.081, 5.075, -7.809], [-1.728, 5.08, -7.792], [-1.656, 1.696, -7.791], [-1.651, 8.458, -7.755], [1.656, 5.085, -7.738], [-1.687, 3.388, -6.591], [-5.064, 3.395, -6.583], [1.681, 3.375, -6.581], [-1.691, 6.763, -6.576], [1.693, 6.784, -6.571], [-0.001, 6.772, -5.377], [-3.378, 3.39, -5.386], [-3.388, 6.77, -5.385], [-6.763, 3.384, -5.383], [-0.003, 3.382, -5.382], [-3.387, 1.697, -4.187], [-3.382, 5.079, -4.188], [-3.384, 8.461, -4.188], [-0.0, 1.692, -4.186], [0.003, 5.077, -4.186], [1.692, 5.077, -2.992], [-1.692, 1.692, -2.992], [-1.692, 5.077, -2.992], [-1.692, 8.461, -2.992], [-5.077, 5.077, -2.992], [1.692, 6.769, -1.795], [-1.692, 3.384, -1.795], [-1.692, 6.769, -1.795], [-5.077, 3.384, -1.795], [1.692, 3.384, -1.795], [-3.384, 6.769, -0.598], [-6.769, 3.384, -0.598], [0.0, 3.384, -0.598], [0.0, 6.769, -0.598], [-3.384, 3.384, -0.598], [-3.384, 8.461, 0.598], [0.0, 1.692, 0.598], [0.0, 5.077, 0.598], [-3.384, 1.692, 0.598], [-3.384, 5.077, 0.598], [-1.692, 5.077, 1.795], [-1.692, 8.461, 1.795], [-5.077, 5.077, 1.795], [1.692, 5.077, 1.795], [-1.692, 1.692, 1.795], [-1.692, 6.769, 2.992], [-5.077, 3.384, 2.992], [-5.077, 6.769, 2.992], [1.692, 6.769, 2.992], [-1.692, 3.384, 2.992], [-0.001, 3.379, 4.19], [-0.001, 6.762, 4.182], [-3.384, 3.389, 4.188], [-3.386, 6.773, 4.192], [-3.385, 10.15, 4.185], [0.01, 5.073, 5.385], [-3.387, 1.686, 5.366], [-3.382, 5.084, 5.392], [-3.395, 8.468, 5.391], [0.001, 1.682, 5.384], [-1.69, 8.483, 6.556], [-1.706, 1.653, 6.564], [-1.674, 5.072, 6.58], [-5.081, 5.096, 6.592], [1.684, 5.076, 6.615], [-1.681, 3.331, 7.719], [-1.688, 6.804, 7.734], [-5.074, 3.401, 7.752], [1.671, 6.76, 7.822], [1.684, 3.394, 7.827], [-3.355, 3.375, 8.906], [-3.337, 6.78, 8.965], [-6.753, 3.383, 8.986], [-0.056, 3.34, 8.995], [-0.064, 6.802, 9.029], [-3.151, 5.058, 10.13], [-0.456, 5.028, 10.153], [-3.303, 8.452, 10.168], [-3.415, 1.797, 10.255], [0.145, 1.649, 10.246], [1.54, 6.339, 11.648], [-4.923, 3.66, 12.083], [-1.351, 3.072, 12.453], [-2.682, 6.803, 12.535], [1.327, 3.835, 13.073], [-0.143, 7.92, 13.16], [-3.21, 4.514, 14.346], [-1.632, 0.854, 14.616], [-4.153, 8.464, 14.672], [-0.25, 5.53, 15.016], [0.949, 2.222, 15.336], [-1.305, 8.885, 15.423], [-3.009, 6.527, 15.609], [-1.84, 3.049, 15.602], [-6.466, 3.481, 17.122], [-0.572, 3.95, 17.484], [-1.444, 6.594, 17.499], [-3.422, 4.476, 17.752], [-2.218, 1.222, 17.879], [-4.414, 7.816, 17.847], [0.643, 2.092, 18.317], [-1.624, 8.832, 18.324], [0.539, 5.789, 19.668], [-3.727, 2.916, 20.216], [-4.578, 5.52, 20.231], [-6.598, 3.425, 20.377], [-1.99, 6.91, 20.48], [-0.803, 3.349, 20.524], [0.854, 7.774, 20.922], [2.016, 4.403, 20.91], [-2.669, 4.707, 22.239]]}, "structure_relaxed_in_r2scan": {"lattice_angstrom": [[3.384, 6.769, 0.0], [-6.769, 3.384, 0.0], [-0.575, -0.525, 39.573]], "species": ["Si", "Si", "Y", "Y", "Y", "Si", "Si", "Si", "As", "Y", "Y", "Y", "Si", "As", "As", "As", "As", "As", "B", "B", "B", "B", "B", "As", "As", "As", "As", "As", "B", "B", "B", "B", "B", "As", "As", "As", "As", "As", "B", "B", "B", "B", "B", "As", "As", "As", "As", "As", "B", "B", "B", "B", "B", "As", "As", "As", "As", "As", "B", "B", "B", "B", "B", "As", "As", "As", "As", "As", "B", "B", "B", "B", "B", "As", "As", "As", "As", "As", "B", "B", "B", "B", "B", "As", "As", "As", "As", "As", "B", "B", "B", "B", "B", "As", "As", "As", "As", "As", "B", "B", "B", "B", "B", "As", "As", "As", "As", "As", "Y", "Y", "Y", "Y", "Si", "Si", "Si", "Si", "Si", "Y", "Y", "Y", "Si", "Si", "Si", "Si", "Si", "Y", "Y", "Y", "Si", "Si", "Si", "Si", "Si", "Y", "Y", "Y", "Si", "Si", "Si"], "cartesian_positions_angstrom": [[-0.412, 1.663, -16.708], [-2.973, 9.18, -16.697], [0.918, 6.253, -16.645], [-3.417, 2.881, -16.41], [-4.555, 6.488, -16.411], [-1.766, 7.232, -16.09], [-0.653, 3.902, -15.876], [-5.022, 4.354, -14.375], [-0.212, 7.522, -14.328], [-2.096, 5.314, -13.782], [-0.959, 1.797, -13.779], [-2.82, 8.641, -13.7], [-4.888, 6.491, -13.53], [-1.684, 3.396, -11.483], [1.742, 6.514, -11.405], [-5.082, 2.96, -11.336], [-1.751, 7.01, -11.298], [1.698, 3.812, -11.272], [-3.359, 3.332, -10.242], [-0.051, 3.438, -10.211], [0.012, 6.766, -10.201], [-3.372, 10.07, -10.144], [-3.395, 6.832, -10.095], [0.023, 1.689, -9.03], [-3.419, 5.058, -9.02], [-3.328, 1.678, -8.976], [-0.042, 5.096, -8.962], [-3.394, 8.465, -8.855], [-5.083, 5.07, -7.797], [-1.728, 5.079, -7.788], [-1.658, 1.688, -7.785], [-1.658, 8.453, -7.754], [1.658, 5.087, -7.735], [-1.69, 3.383, -6.59], [-5.066, 3.387, -6.581], [1.679, 3.375, -6.579], [-1.695, 6.762, -6.572], [1.694, 6.778, -6.564], [-0.002, 6.771, -5.376], [-3.38, 3.386, -5.385], [-3.391, 6.77, -5.384], [-6.763, 3.381, -5.381], [-0.005, 3.381, -5.382], [-3.388, 1.694, -4.186], [-3.383, 5.077, -4.189], [-3.385, 8.46, -4.187], [-0.001, 1.691, -4.187], [0.002, 5.075, -4.187], [1.692, 5.077, -2.992], [-1.692, 1.692, -2.992], [-1.692, 5.077, -2.992], [-1.692, 8.461, -2.992], [-5.077, 5.077, -2.992], [1.692, 6.769, -1.795], [-1.692, 3.384, -1.795], [-1.692, 6.769, -1.795], [-5.077, 3.384, -1.795], [1.692, 3.384, -1.795], [-3.384, 6.769, -0.598], [-6.769, 3.384, -0.598], [0.0, 3.384, -0.598], [0.0, 6.769, -0.598], [-3.384, 3.384, -0.598], [-3.384, 8.461, 0.598], [0.0, 1.692, 0.598], [0.0, 5.077, 0.598], [-3.384, 1.692, 0.598], [-3.384, 5.077, 0.598], [-1.692, 5.077, 1.795], [-1.692, 8.461, 1.795], [-5.077, 5.077, 1.795], [1.692, 5.077, 1.795], [-1.692, 1.692, 1.795], [-1.692, 6.769, 2.992], [-5.077, 3.384, 2.992], [-5.077, 6.769, 2.992], [1.692, 6.769, 2.992], [-1.692, 3.384, 2.992], [-0.002, 3.382, 4.185], [0.0, 6.766, 4.177], [-3.384, 3.39, 4.185], [-3.387, 6.775, 4.188], [-3.385, 10.154, 4.184], [0.007, 5.076, 5.375], [-3.388, 1.688, 5.361], [-3.387, 5.087, 5.385], [-3.397, 8.468, 5.384], [-0.002, 1.688, 5.378], [-1.693, 8.483, 6.55], [-1.707, 1.66, 6.556], [-1.676, 5.078, 6.562], [-5.085, 5.097, 6.586], [1.682, 5.077, 6.6], [-1.683, 3.346, 7.705], [-1.689, 6.801, 7.732], [-5.079, 3.403, 7.751], [1.67, 6.758, 7.809], [1.679, 3.398, 7.823], [-3.353, 3.383, 8.888], [-3.337, 6.781, 8.962], [-6.758, 3.38, 8.994], [-0.065, 3.351, 8.981], [-0.064, 6.794, 9.016], [-3.179, 5.065, 10.106], [-0.464, 5.032, 10.134], [-3.255, 8.442, 10.178], [-3.396, 1.811, 10.212], [0.114, 1.663, 10.226], [1.514, 6.329, 11.58], [-4.893, 3.694, 12.045], [-1.341, 2.991, 12.543], [-2.716, 6.81, 12.611], [1.295, 3.864, 13.07], [-0.13, 7.839, 13.195], [-3.198, 4.495, 14.361], [-1.63, 0.848, 14.638], [-4.187, 8.361, 14.746], [-0.272, 5.504, 15.057], [0.963, 2.261, 15.374], [-1.289, 8.862, 15.452], [-2.982, 6.491, 15.64], [-1.839, 3.027, 15.638], [-6.43, 3.49, 17.144], [-0.556, 3.948, 17.525], [-1.404, 6.591, 17.541], [-3.432, 4.462, 17.754], [-2.196, 1.255, 17.94], [-4.378, 7.802, 17.912], [0.653, 2.094, 18.346], [-1.62, 8.817, 18.354], [0.545, 5.806, 19.669], [-3.71, 2.922, 20.236], [-4.579, 5.562, 20.216], [-6.604, 3.424, 20.355], [-1.977, 6.939, 20.532], [-0.776, 3.348, 20.544], [0.866, 7.781, 20.966], [1.993, 4.408, 20.946], [-2.652, 4.694, 22.249]]}}], "notes_on_the_results": {"notes": ["in cells 1, 2 and 3 the two interfaces together are rich in the semiconductor's anions, as the search could choose among a face's endings and add atoms; a real contact with fewer to draw on could have another barrier", "the search could add or remove atoms at the chemical potentials given, as if from a reservoir, and the interface energy includes what that gained; had the two crystals been their only source, with pure elements left over, the same cells would give 0.81 J/m², or less if those elements reacted in turn"]}, "run_times": ["structure search with the learned potential PET-MAD, 3 runs (111 to 139 atoms): 521 to 872 s each on 16 vCPUs (AMD EPYC, Intel Xeon).", "r²SCAN relaxation in our DFT code, 3 runs (111 to 139 atoms): 104 to 179 s each on 16 vCPUs (AMD EPYC).", "r²SCAN single point in our DFT code (111 atoms): 320 s on 16 vCPUs (Intel Xeon).", "r²SCAN single point in our DFT code, 2 runs (132 to 139 atoms): 140 to 153 s each on 16 vCPUs (AMD EPYC)."]}